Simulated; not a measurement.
{"formula": "Sc2AuAl2", "space_group": "P4/mbm", "property": "Bader charges", "method": {"name": "r²SCAN, with Bader's analysis of the density", "program": "our DFT code", "known_error": "In our tests on over 100 crystals, our DFT code's and VASP's mean charges of an element differed by 0.01 e in the median, and by about 0.3 e at most, in perchlorates, where our DFT code's match a calculation with all the electrons."}, "notes": ["A Bader charge is not an oxidation state: in a salt it's usually smaller, and in an alloy it also counts how the atoms share the space.", "Our own script averages the atoms' charges, and gives any maximum of the density on a bond between two like atoms of a non-metal or metalloid to those atoms.", "Electrons between the atoms, as in an electride, count as an atom's unless the density has a maximum there.", "The values leave out spin–orbit coupling."], "values": {"mean_charges_e": {"Sc": 1.45, "Au": -2.83, "Al": -0.03}, "mean_basin_volumes_Å3": {"Sc": 12.6, "Au": 35.4, "Al": 17.6}}, "structure": {"cell": {"a": 6.628, "c": 4.364}, "sites": [["Sc", "4g", 0.1666, 0.6666, 0], ["Au", "2b", 0, 0, 0.5], ["Al", "4h", 0.3629, 0.8629, 0.5]], "relaxed_in": "r²SCAN", "starting_structure": "a calculated one from the Alexandria database"}, "ground_state": {"method": "r²SCAN", "program": "our DFT code", "energy_above_hull_meV_per_atom": 57, "magnetic_order": "none"}, "run_times": {"this_property": ["Our DFT code, r²SCAN single point with Bader charges (10 atoms, 448 k-points): 26 s on 4 vCPUs (Intel Xeon)."]}}